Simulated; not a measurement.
{"formula": "Rb2Na3ReO6", "space_group": "C2/m", "property": "point defect", "of": {"defect": "N on O's site", "site": ["O", "8j", 0.2179, 0.371, 0.6952]}, "method": {"name": "DD-RSH-CAM supercell at one k-point, with the atoms held where r²SCAN left them after a search in PBEsol, and corrected for its size", "program": "VASP 6.6.1, with our DFT code for the band gap and the permittivities, and pydefect 0.10.1 for the correction", "known_error": "Four deep acceptors' levels were 0.4 to 1.2 eV deeper than measured."}, "notes": ["The remaining notes are on the crystal's structure and ground state.", "The gap in r²SCAN is typically 20 to 30% too narrow, by our tests."], "caution": "Some of these results are doubtful; see the notes after them.", "structure": {"cell": {"a": 5.78, "b": 10.392, "c": 6.466, "beta": 115.15}, "sites": [["Rb", "4g", 0, 0.3251, 0], ["Na", "2a", 0, 0, 0], ["Na", "4h", 0, 0.1659, 0.5], ["Re", "2d", 0, 0.5, 0.5], ["O", "4i", 0.3033, 0, 0.6673], ["O", "8j", 0.2179, 0.371, 0.6952]], "relaxed_in": "r²SCAN", "starting_structure": "a calculated one from the Open Quantum Materials Database"}, "values": {"host_band_gap_eV": 5.22, "stable_charges": null, "transition_levels": [{"charges": "+3/+2", "above_valence_band_eV": 1.15, "below_conduction_band_eV": 4.08}, {"charges": "+2/0", "above_valence_band_eV": null, "below_conduction_band_eV": null}, {"charges": "0/-1", "above_valence_band_eV": 3.81, "below_conduction_band_eV": 1.42}]}, "ground_state": {"method": "r²SCAN", "program": "our DFT code", "energy_above_hull_meV_per_atom": 43, "magnetic_order": "none"}, "notes_on_the_results": {"notes": ["Charges from +3 to −1 were calculated, in a supercell of 48 atoms whose images lie 9.6 Å apart. There, at one mean-value k-point, away from Γ, VASP relaxed 16 defect structures with PBEsol, and then, with r²SCAN, the best at each charge that the defect held. A relaxation stops, often at its first step in the second functional, once it is predicted to gain under 4 meV more in the first or 8 meV in the second, and that gain is counted. One that runs out of steps may have up to 50 meV left. The size correction (after Kumagai and Oba) uses a static permittivity of 10.0 to 17.6 by axis. Of two sites it is on the one that is lowest at a charge of −1, by 0.12 eV in PBEsol. Its other charges were started only there, and on another site its levels may differ.", "VASP then ran DD-RSH-CAM on five of the defect's structures and on the perfect cell, with the atoms held. Those are the states that were stable in r²SCAN or might become so, and the hybrid hasn't tested any other charge. The valence-band top is the perfect cell's highest level, moved by r²SCAN's step from its k-point to the true top, and the gap of 5.2 eV is DD-RSH-CAM's by our DFT code. These values leave out spin–orbit coupling, which narrows the ground state's gap by 0.05 eV. DD-RSH-CAM's share of exact exchange falls from 100% at short range to 29% at long range, which is the inverse of the crystal's electronic permittivity, and is half way between at 0.4 Å. Where a band edge is made of d levels whose shell isn't full, DD-RSH-CAM's gap can be far too wide: by 1 to 3 eV in the monoxides from MnO to NiO (Liu et al., 2020, J. Phys.: Condens. Matter 32, 015502). In our tests it is 0.7 eV too wide in TiO₂, whose shell is empty, and in LiCoO₂, whose cobalt has no moment, it is 6.5 eV where HSE06 gives 4.2.", "At a charge of +1 it was run only without spin, between two states that have spin. So a lower state there may have been missed, and the level that skips it isn't settled.", "As the Fermi level rises through the gap, the defect's charge seems to go from +3 to +2, then 0, then −1. (+3/+2) lies 1.15 eV above the valence-band top and 4.08 eV below the conduction-band bottom. (+2/0) isn't settled, and came out 3.10 eV above the valence-band top and 2.13 eV below the conduction-band bottom. It takes more than one electron at once (negative U), and there the charge +1 lies 0.13 eV higher. (0/−1) lies 3.81 eV above the valence-band top and 1.42 eV below the conduction-band bottom.", "Counting from the valence-band top, the study from r²SCAN's energies, in HSE06's gap of 3.5 eV, has (+3/+2) at 0.07 eV; (+2/+1) at 1.61 eV; (+1/0) at 1.93 eV; (0/−1) at 2.07 eV. That puts (+3/+2) 3.47 eV, (+2/+1) 1.93 eV, (+1/0) 1.61 eV and (0/−1) 1.47 eV below HSE06's conduction-band bottom.", "At a charge of −1, it has 1 Re at 1.78 Å, 3 Na at 2.41 to 2.54 Å and 2 Rb at 2.81 to 2.84 Å, where O had 1 Re at 1.90 Å, 3 Na at 2.37 to 2.52 Å and 2 Rb at 2.79 to 2.82 Å. At a charge of 0, with one unpaired electron and 74% of the atoms' spin on one O, it has 1 Re at 1.73 Å, 3 Na at 2.44 to 2.57 Å and 2 Rb at 2.79 to 2.83 Å, where O had 1 Re at 1.90 Å, 3 Na at 2.37 to 2.52 Å and 2 Rb at 2.79 to 2.82 Å. At a charge of +2, with one unpaired electron and 54% of the atoms' spin on one N, it has 1 O at 1.34 Å, 1 Re at 2.04 Å and 1 Na at 2.32 Å, where O had 1 Re at 1.90 Å, 3 Na at 2.37 to 2.52 Å and 2 Rb at 2.79 to 2.82 Å (of which 2 Rb are now 3.39 to 3.72 Å away and 2 Na are now 2.81 to 3.34 Å away), and lies 0.9 Å off the site. At a charge of +3, it has 1 O at 1.22 Å, 1 Re at 2.06 Å and 1 Na at 2.53 Å, where O had 1 Re at 1.90 Å, 3 Na at 2.37 to 2.52 Å and 2 Rb at 2.79 to 2.82 Å (of which 2 Rb are now 3.69 to 3.82 Å away and 2 Na are now 2.89 to 3.64 Å away), and lies 1.1 Å off the site, and one Na atom has moved 0.9 Å off its site.", "At a charge of −1, DD-RSH-CAM leaves a force of 2.7 eV/Å, net of any in the perfect cell, on an atom, so that state might gain up to some tenths of an eV by relaxing.", "No charge more positive than +3 was calculated, though it may reach one, so a level may be missing. Only the nearest neighbours are listed, so longer bonds may be left out.", "In the study in r²SCAN, the last hole at a charge of +3 is bound hardly more deeply, if at all, than one that traps itself in the perfect crystal, which gains 1.04 eV with its self-interaction avoided. So it may belong or pass to the host, and that charge may not be stable."]}, "run_times": {"this_property": ["Our DFT code, r²SCAN DFPT permittivity and Born charges with their ground state (12 atoms, 100 k-points, further k-points of its own for the field's response): 48 s on 16 vCPUs (Intel Xeon).", "Our DFT code, RPA@r²SCAN dielectric matrix at one q-point with its ground state (12 atoms, 3 k-points, 733 empty bands, 150 eV screening cutoff): 29 s on 16 vCPUs (Intel Xeon).", "Our DFT code, DD-RSH-CAM single point (12 atoms, 4×4×4 k-mesh): 57 s on 16 vCPUs (Intel Xeon).", "Our DFT code, r²SCAN single point (12 atoms, 4×4×4 k-mesh): 11 s on 4 vCPUs (Intel Xeon).", "Our DFT code, HSE06 single point (12 atoms, 4×4×4 k-mesh): 22 s on 16 vCPUs (AMD EPYC).", "Our DFT code, r²SCAN single point with band energies (12 atoms, 5×5×5 k-mesh, bands at 4 k-points): 13 s on 4 vCPUs (Intel Xeon).", "Our DFT code, r²SCAN DFPT Γ-point phonons, permittivity and Born charges with their ground state (12 atoms, 100 k-points, further k-points of its own for the field's response): 41 s on 16 vCPUs (Intel Xeon).", "pydefect, finite-size charge corrections, 21 runs: 2 to 3 s each on 4 vCPUs, summing to 47 s.", "Its runs, timed or not, include those on the perfect crystal, and the semilocal search for the defect's structures."]}}